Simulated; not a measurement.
{"reaction": "MgCl(NEt2) → MgCl + NEt2", "what": "Loss of NEt2 from chloro(diethylamido)magnesium as a radical, in the gas", "ligands": {"NEt2": "diethylamido"}, "about": "Each species is calculated as one uncharged molecule in vacuum, in its lowest form found, whatever its form in a real solid, liquid or vapour. Molecules are chosen to fill series, and some have never been made.", "series": ["Loss of NEt2 from MCl(NEt2) as a radical, in the gas", "Loss of X from MgClX as a radical, in the gas", "Loss of NEt2 from Mg(NEt2)Z as a radical, in the gas"], "method": {"program": "The DFT code, in Gaussian basis sets, with all electrons and scalar relativity (X2C).", "structures": "Shapes, conformers and spins were searched with the learned potential OrbMol-v2. The lowest few of each spin were then relaxed in PBE0-D3(BJ), which also gave the harmonic vibrations. That used x2c-TZVPPall on C and H, and the energies' basis on other atoms.", "energies": "Single points on those structures, each with a search for lower electronic states, in x2c-TZVPPall (quadruple zeta from K on) with added diffuse functions, and with no counterpoise correction. Open shells are unrestricted, and so is a singlet where that lowers it. Each species has the spin that is lowest in ωB97M-V, which is the main method. ωB97M(2) is a double hybrid.", "CCSD(T)": "On restricted Hartree–Fock orbitals, in x2c-TZVPPall, plus MP2's change on going to x2c-QZVPPall with added diffuse functions. Hf to Hg instead have cc-pwCVTZ-PP and cc-pwCVQZ-PP, with core potentials. The valence is correlated, with any shells just under it, and the rest is frozen. It isn't extrapolated to a complete basis.", "thermal_terms": "An ideal gas at 1 bar, of rigid rotors with PBE0-D3(BJ)'s unscaled harmonic vibrations. The entropy of modes under about 100 cm⁻¹ is damped by Grimme's formula. Only one conformer counts, so entropies and free energies of floppy molecules are rough. All the methods share these terms, and the spin–orbit shift.", "charges_and_bond_orders": "Intrinsic charges and spin populations come from the DFT code's own form of intrinsic atomic orbitals, and bond orders are Wiberg–Mayer indices in similar orbitals.", "spin_orbit_coupling": "Only degenerate radicals' first-order lowering is counted, from their PBE0 orbitals, or for a free atom from the DFT code's built-in PBE atom."}, "check_against_measurements": "This reaction counts as unchecked, as the check had too few cases like it. On 36 measured main-group bond enthalpies (nearly all to H, halogens or alkyls, and none of them to Ga or In), ωB97M-V is off by a mean of 10 kJ/mol (3.1%), and passes the marks that were set beforehand.", "check_of_the_search": "Of 139 random reactions that were searched again, with 2.5 times the effort and other random starts, 0 of 263 species and 2 of 32 saddles came out over 4 kJ/mol lower. The largest fall in a barrier was 41 kJ/mol (13%). The reaction enthalpies moved by a mean of 0.1 kJ/mol (0.04%). That leaves out 1 whose repeat hadn't ended.", "products_less_reactants": {"enthalpy_at_298_K_kJ_per_mol": {"ωB97M-V": 297.1, "PBE0-D3(BJ)": 274.5, "r²SCAN-D4": 267.8, "ωB97M(2)": 286.3, "CCSD(T)": 300.5}, "agreement": "The 5 values agree on its sign. They span 33 kJ/mol, or 11% of ωB97M-V's.", "its_parts_kJ_per_mol": {"ωB97M-V electronic energy": 304.5, "spin–orbit shift": 0.0, "PBE0-D3(BJ) zero-point energy": -8.5, "heating to 298 K": 1.1}, "PBE0-D3(BJ)_entropy_at_298_K_J_per_mol_K": 160, "ωB97M-V_Gibbs_energy_at_1_bar_kJ_per_mol": {"298 K": 249, "500 K": 216, "700 K": 182}, "D3(BJ)_dispersion's_part_of_PBE0's_value_kJ_per_mol": 10.7}, "the_broken_bond_in_PBE0-D3(BJ)": {"ligand": "NEt2", "distances_Å": {"Mg–N": 1.894}, "bond_order": 0.4, "relaxed_force_constant_N_per_m": 267, "ligand's_intrinsic_charge_e": -0.78, "ligand's_Bader_charge_e": -0.82, "electronic_energy_to_part_the_unrelaxed_fragments_kJ_per_mol": 284, "their_relaxation_afterwards_kJ_per_mol": {"the rest": 0, "the ligand": -4}}, "ceilings_on_the_rate": {"method": "A rough ceiling, as no path was searched: the equilibrium constant, times the rate at which the two products would rejoin if every collision of hard spheres 5 Å across did so, and at most kT/h. A barrier to rejoining, a change of spin or the need to line up makes the real rate lower, perhaps by powers of ten. It's the forward rate alone, in the high-pressure limit, so a small molecule at a reactor's pressure can be far slower, and a surface far faster. The rates aren't checked against measurements, and an error of 10 kJ/mol changes one 8-fold at 300 °C. The methods share their entropies, whose error can be tenfold too, and isn't in the spread.", "200 °C": {"log10_of_the_rate_per_s": {"ωB97M-V": -14.5, "PBE0-D3(BJ)": -12.0, "r²SCAN-D4": -11.2, "ωB97M(2)": -13.3, "CCSD(T)": -14.8}, "spread_across_methods_in_powers_of_ten": 3.6, "in_ωB97M-V": {"set_by": "the products' parting", "ΔH_kJ_per_mol": 296, "log10_of_the_prefactor_of_exp(−ΔH/RT)_per_s": 18.2}}, "300 °C": {"log10_of_the_rate_per_s": {"ωB97M-V": -8.7, "PBE0-D3(BJ)": -6.7, "r²SCAN-D4": -6.1, "ωB97M(2)": -7.8, "CCSD(T)": -9.1}, "spread_across_methods_in_powers_of_ten": 3.0, "in_ωB97M-V": {"set_by": "the products' parting", "ΔH_kJ_per_mol": 295, "log10_of_the_prefactor_of_exp(−ΔH/RT)_per_s": 18.2}}, "400 °C": {"log10_of_the_rate_per_s": {"ωB97M-V": -4.7, "PBE0-D3(BJ)": -3.0, "r²SCAN-D4": -2.5, "ωB97M(2)": -3.9, "CCSD(T)": -5.0}, "spread_across_methods_in_powers_of_ten": 2.5, "in_ωB97M-V": {"set_by": "the products' parting", "ΔH_kJ_per_mol": 294, "log10_of_the_prefactor_of_exp(−ΔH/RT)_per_s": 18.1}}}, "species": [{"species": "MgCl(NEt2)", "name": "chloro(diethylamido)magnesium", "formula": "C4H10ClMgN", "spin": "singlet", "starts_relaxed": {"by the learned potential": 32, "by DFT, until clearly higher": 1}, "in_PBE0-D3(BJ)": {"bonds_to_the_centre": [{"ligand": "Cl", "count": 1, "distances_Å": {"Mg–Cl": 2.187}, "bond_order": 0.37, "relaxed_force_constant_N_per_m": 195, "ligand's_intrinsic_charge_e": -0.8}, {"ligand": "NEt2", "count": 1, "distances_Å": {"Mg–N": 1.894}, "bond_order": 0.4, "relaxed_force_constant_N_per_m": 267, "ligand's_intrinsic_charge_e": -0.78}], "angles_degrees": {"Cl–Mg–N": [180]}, "centre's_charge_e": {"intrinsic": 1.59, "Bader": 1.68}, "dipole_moment_D": 2.68, "highest_filled_level_eV": -5.73, "orbital_gap_eV": 4.76, "zero_point_energy_kJ_per_mol": 363.7, "entropy_at_298_K_J_per_mol_K": 410, "strongest_harmonic_infrared_bands_[cm⁻¹,km/mol]": [[641, 86], [1227, 166], [2940, 319], [3005, 78], [3063, 72]], "atoms_Å": "Mg 0.000 0.000 0.000; Cl 0.186 -1.230 1.798; C 0.562 2.934 -0.207; C 0.117 2.465 -1.577; N -0.172 1.060 -1.560; C -0.606 0.532 -2.821; C -0.891 -0.952 -2.710; H -0.224 2.761 0.539; H 1.472 2.408 0.109; H 0.789 4.000 -0.187; H 0.906 2.704 -2.311; H -0.765 3.052 -1.887; H -1.515 1.045 -3.178; H 0.153 0.692 -3.606; H -1.225 -1.382 -3.655; H -1.683 -1.143 -1.975; H 0.009 -1.501 -2.409"}}, {"species": "MgCl", "name": "magnesium monochloride", "formula": "ClMg", "spin": "doublet", "⟨S²⟩_in_ωB97M-V": 0.751, "starts_relaxed": {"by the learned potential": 8, "by DFT, until clearly higher": 1}, "in_PBE0-D3(BJ)": {"bonds_to_the_centre": [{"ligand": "Cl", "count": 1, "distances_Å": {"Mg–Cl": 2.211}, "bond_order": 0.33, "relaxed_force_constant_N_per_m": 173, "ligand's_intrinsic_charge_e": -0.87}], "centre's_charge_e": {"intrinsic": 0.87, "Bader": 0.87}, "centre's_intrinsic_spin_population": 0.88, "dipole_moment_D": 3.41, "highest_filled_level_eV": -5.79, "orbital_gap_eV": 2.95, "zero_point_energy_kJ_per_mol": 2.7, "entropy_at_298_K_J_per_mol_K": 234, "strongest_harmonic_infrared_bands_[cm⁻¹,km/mol]": [[452, 73]], "atoms_Å": "Mg 0.000 0.000 0.000; Cl 0.024 0.766 2.074"}}, {"species": "NEt2", "name": "diethylaminyl radical", "formula": "C4H10N", "smiles": "CC[N]CC", "spin": "doublet", "⟨S²⟩_in_ωB97M-V": 0.754}], "run_times": ["search over shapes, conformers and spins, with the learned potential OrbMol-v2, 3 runs (2 to 17 atoms): 18 to 84 s each on 4 vCPUs (AMD EPYC).", "PBE0-D3(BJ) relaxations and vibrations, in the DFT code (17 atoms): 96 s on 8 vCPUs (AMD EPYC).", "single points in four functionals, with PBE0's charges and bond orders, in the DFT code (17 atoms): 82 s on 8 vCPUs (AMD EPYC).", "PBE0-D3(BJ) relaxations and vibrations, in the DFT code, 2 runs (2 to 15 atoms): 16 to 48 s each on 4 vCPUs (AMD EPYC).", "single points in four functionals, with PBE0's charges and bond orders, in the DFT code, 2 runs (2 to 15 atoms): 14 to 64 s each on 4 vCPUs (AMD EPYC).", "CCSD(T) in a triple-zeta basis, and MP2 in a quadruple-zeta one, in the DFT code, 2 runs (15 to 17 atoms): 129 to 210 s each on 16 vCPUs (AMD EPYC).", "CCSD(T) in a triple-zeta basis, and MP2 in a quadruple-zeta one, in the DFT code (2 atoms): 9 s on 4 vCPUs (AMD EPYC).", "PBE0-D3(BJ) single points of the two unrelaxed fragments, in the DFT code (15 atoms): 6 s on 4 vCPUs (AMD EPYC)."]}